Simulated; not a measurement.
{"formula": "Na3NiCo3O8", "space_group": "R-3m", "property": "band gap", "method": {"name": "HSE06, without phonons or spin–orbit coupling, but for the values that name the coupling", "program": "dft", "known_error": "In our tests on eight compounds of Cr, Fe, Co or Ni without moments, HSE06's gap was always wider than the measured one, by 0.5 to 2.3 eV, about as much as it lay above plain r²SCAN's."}, "notes": ["If this gap lies between the filled and the empty d levels of Co and Ni, HSE06 may overstate it, since in pyrite it sets such levels over 1 eV farther apart than GW does (Zhang and Jiang, 2021, Front. Chem. 9, 747972).", "HSE06's band edges were sought on its k-mesh, at points where the ground state's bands lie at or near their edges, and where its own levels pointed to a narrower gap. So a place that symmetry doesn't fix is usually taken from those bands, and is only rough.", "Coordinates of k are in the reciprocal axes of the conventional cell."], "structure": {"cell": {"a": 5.668, "c": 15.905}, "sites": [["Na", "9d", 0.5, 0, 0.5], ["Ni", "3a", 0, 0, 0], ["Co", "9e", 0.5, 0, 0], ["O", "6c", 0, 0, 0.2701], ["O", "18h", 0.1637, 0.8363, 0.0615]], "relaxed_in": "r²SCAN+U (U = 2.4 eV on Ni and 2.3 eV on Co)", "starting_structure": "a calculated one, made by putting other elements into a structure from the Materials Project or the Crystallography Open Database and relaxing it with the learned potential PET-OMat"}, "values": {"band_gap_eV": 2.62, "gap_type": "indirect, but nearly direct", "valence_top_at": "near k = (0.02, 0.32, 1.35)", "conduction_bottom_at": "zone-boundary point k = (0, 0.5, 1)", "least_direct_gap_eV": 2.64, "least_direct_gap_at": "zone-boundary point k = (0, 0.5, 1)", "band_gap_with_spin_orbit_eV": 2.62}, "ground_state": {"method": "r²SCAN+U", "program": "dft", "energy_above_hull_meV_per_atom": 0, "band_gap_eV": 1.47, "magnetic_order": "none"}, "notes_on_the_results": {"notes": ["At their nearest, the two edges' k-points lie 0.26 Å⁻¹ apart.", "Spin–orbit coupling doesn't change the gap in r²SCAN on this structure, and so is taken not to change HSE06's."]}, "run_times": {"this_property": ["HSE06 single point with band energies (15 atoms, 100 k-points, bands at 3 k-points): 29 s on 16 vCPUs (Intel Xeon).", "r²SCAN single point, 2 runs (15 atoms): 8 s (4×4×4 k-mesh) and 15 s (320 k-points) on 4 vCPUs (AMD EPYC).", "r²SCAN single point with band energies (15 atoms, 196 k-points, bands at 94 k-points): 8 s on 16 vCPUs (Intel Xeon).", "r²SCAN single point with band energies (15 atoms, 196 k-points, bands at 5 k-points): 7 s on 4 vCPUs (Intel Xeon).", "r²SCAN+SOC single point with band energies (15 atoms, 100 k-points, with a search for the band edges over many further k-points): 7 s on 16 vCPUs (AMD EPYC).", "Together these used 14 vCPU-minutes.", "Of these, the runs added for a hybrid functional (methods run: HSE06) used 7.7 vCPU-minutes.", "Of these, the runs added for a study of the band edges with spin–orbit coupling (methods run: r²SCAN, r²SCAN+SOC) used 6.0 vCPU-minutes.", "A calculation may also rest on runs that weren't added for it."]}}